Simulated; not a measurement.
{"formula": "Sr2TbAlSe5", "space_group": "Cmc2_1", "property": "point defect", "of": {"defect": "Mg on Tb's site"}, "method": {"name": "HSE06 supercell at one k-point, with the atoms held where r²SCAN+rVV10 left them after a search in PBEsol, and corrected for its size", "program": "VASP 6.6.1, with our DFT code for the band gap and the permittivities, and pydefect 0.10.1 for the correction", "known_error": "Only two deep acceptors' levels were checked, which were 0.06 and 0.13 eV deeper than measured; it binds localised holes less deeply than our study in r²SCAN, by up to 2 eV in the widest gaps."}, "notes": ["Charges from +1 to −1 were calculated, in a supercell of 54 atoms whose images lie 11.0 Å apart. There, at one mean-value k-point, away from Γ, VASP relaxed ten defect structures with PBEsol, and then, with r²SCAN+rVV10, the best at each charge that the defect held. A relaxation stops, often at its first step in the second functional, once it is predicted to gain under 4 meV more in the first or 8 meV in the second, and that gain is counted. One that runs out of steps may have up to 50 meV left. The size correction (after Kumagai and Oba) uses a static permittivity of 12.5 to 13.1 by axis.", "This Mg has no valence electron left to give once the defect's charge is −1, so at +1 the further holes are on the host's atoms. Only the nearest neighbours are listed, so longer bonds may be left out.", "The remaining notes are on the crystal's structure and ground state.", "Tb is calculated as trivalent, with its 4f electrons held in the core, so their moment and levels are left out. Its PAW file is pslibrary's, regenerated with an added f projector that was set by agreement with VASP.", "The gap in r²SCAN+rVV10 is usually too narrow, but the 4f levels that are left out, above all Pr's and Tb's, can really lie inside a wide gap, and make the real one narrower still."], "caution": "Some of these results are doubtful; see the notes after them.", "structure": {"cell": {"a": 4.088, "b": 18.367, "c": 12.823}, "sites": [["Sr", "4a", 0, 0.1168, 0], ["Sr", "4a", 0, 0.1248, 0.3561], ["Tb", "4a", 0, 0.2064, 0.655], ["Al", "4a", 0, 0.4425, 0.2549], ["Se", "4a", 0, 0.0423, 0.6505], ["Se", "4a", 0, 0.2941, 0.0053], ["Se", "4a", 0, 0.3166, 0.3137], ["Se", "4a", 0, 0.356, 0.6761], ["Se", "4a", 0, 0.4975, 0.9148]], "relaxed_in": "r²SCAN+rVV10", "starting_structure": "a calculated one from the Alexandria database"}, "values": {"host_band_gap_eV": 2.46, "stable_charges": null, "transition_levels": [{"charges": "+1/-1", "above_valence_band_eV": null, "below_conduction_band_eV": null}]}, "ground_state": {"method": "r²SCAN+rVV10", "program": "our DFT code", "energy_above_hull_meV_per_atom": 8, "magnetic_order_without_4f_moments": "none"}, "notes_on_the_results": {"notes": ["VASP then ran HSE06 on four of the defect's structures and on the perfect cell, with the atoms held. Those are the states that were stable in r²SCAN or might become so, and the hybrid hasn't tested any other charge. The valence-band top is the perfect cell's highest level, moved by r²SCAN's step from its k-point to the true top, and the gap of 2.5 eV is HSE06's by our DFT code. The 4f electrons of Tb are held in the core, so any band edge, level or trapping that they would bring is left out.", "As the Fermi level rises through the gap, the defect's charge seems to go from +1 to −1. (+1/−1) isn't settled: at a charge of 0, the study in r²SCAN, with self-interaction taken out, traps its hole, and the hybrid binds it less than that study does, and by under 0.6 eV if at all, on a structure from that study. Whatever that state's energy, the charges +1 and −1 cross 0.41 eV above the valence-band top and 2.05 eV below the conduction-band bottom, so the acceptor level is at least that deep. The charge of +1 may not be stable at all, since the state at a charge of 0 may lie lower.", "Counting from the valence-band top, the study from r²SCAN+rVV10's energies, in the same gap, has (+1/0) unsettled at 0.12 eV; (0/−1) at 0.47 eV. That study's energy at a charge of 0 isn't plain r²SCAN's, whose self-interaction tends to spread a carrier. The trapped hole's energy is taken from its orbital, as calculated in the same structure without that carrier.", "At a charge of −1, it has 6 Se at 2.65 to 2.94 Å, where Tb had 6 Se at 2.76 to 3.01 Å. At a charge of +1, it has 6 Se at 2.61 to 3.00 Å, where Tb had 6 Se at 2.76 to 3.01 Å, and lies 0.5 Å off the site, and 2 Se atoms have moved 0.8 Å towards the defect's site, and two Se have formed a bond of 2.45 Å.", "With self-interaction taken out, the study in r²SCAN traps a hole 0.47 eV from the valence-band top, at a charge of 0. Methods can differ by half an eV or more on such a carrier, even on one structure.", "These further numbers aren't settled. A state at a charge of 0 isn't counted, since a carrier is bound less than in r²SCAN with its self-interaction taken out. If it is counted, then by HSE06's own states, at +1, 0 and −1, the metastable (0/−1) lies 0.09 eV above the valence-band top. At a charge of 0 another structure lies 0.04 eV lower, but there a carrier has a wide orbital, which in so small a cell gains too much by exchange with itself.", "HSE06 often makes so wide a gap too narrow, by a few tenths of an eV or, in the widest, by over 2 eV, so levels may lie further from one edge or both than is given, and one just inside the true gap may be missed."]}, "run_times": {"this_property": ["Our DFT code, r²SCAN single point, 2 runs (18 atoms): 32 s (20 k-points) and 84 s (80 k-points) on 4 vCPUs (Intel Xeon).", "Our DFT code, r²SCAN single point with band energies (18 atoms, 20 k-points, bands at 48 k-points): 29 s on 16 vCPUs (Intel Xeon).", "Our DFT code, r²SCAN single point with band energies, 2 runs (18 atoms): 26 s (20 k-points, bands at 9 k-points) and 61 s (81 k-points, bands at 4 k-points) on 4 vCPUs (Intel Xeon).", "Our DFT code, HSE06 single point (18 atoms, 20 k-points): 3.3 min on 16 vCPUs (Intel Xeon).", "Our DFT code, r²SCAN DFPT Γ-point phonons, permittivity and Born charges with their ground state (18 atoms, 40 k-points, 384-point k-mesh for the field's response in a reduced basis): 40 min on 16 vCPUs (Intel Xeon).", "pydefect, finite-size charge corrections, 20 runs: 1 to 5 s each on 4 vCPUs (AMD EPYC), summing to 59 s.", "Its runs, timed or not, include those on the perfect crystal, and the semilocal search for the defect's structures."]}}